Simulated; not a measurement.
{"material": "amorphous Sb₇S₅₀Te₄₃", "nominal_atomic_percent": {"S": 50.0, "Sb": 7.0, "Te": 43.0}, "how_its_cells_were_made": "A learned potential (a NEP) cooled 6 melts of about 99 atoms (starting temperature 1200 K) at 0.7 K/ps, under 0.3 GPa, and another, PET-MAD, annealed them. VASP, in r²SCAN+rVV10 without spin, then relaxed each glass's atoms and volume at 0 K. The melts were cooled under a load, which was chosen to bring six trial glasses near their measured densities. So fast a quench leaves more disorder than a real glass has, and the composition may really crystallise or unmix.", "cell": "Number 6 of 6. One cell's values scatter about the glass's.", "atoms_in_the_cell": {"S": 50, "Sb": 8, "Te": 43}, "structure": {"method": "A learned potential's quench, last relaxed in r²SCAN+rVV10 by our DFT code.", "cubic_cell_side_angstrom": 14.503, "positions_angstrom": {"S": [[13.99, 3.32, 8.43], [4.38, 8.95, 0.72], [13.43, 2.71, 4.54], [13.64, 11.28, 3.06], [12.71, 3.4, 12.53], [8.71, 0.34, 7.81], [7.43, 2.7, 13.83], [8.38, 9.66, 12.45], [12.77, 9.06, 5.63], [5.53, 13.16, 8.62], [9.86, 13.53, 2.88], [0.62, 3.66, 5.08], [5.64, 7.84, 12.14], [11.04, 13.53, 10.25], [4.19, 5.18, 10.32], [7.24, 11.16, 6.06], [0.91, 6.07, 8.4], [8.27, 8.32, 8.77], [12.85, 11.28, 1.14], [2.72, 6.08, 5.09], [10.21, 4.79, 0.76], [8.74, 11.61, 9.19], [0.94, 8.14, 0.13], [10.16, 6.79, 11.43], [5.7, 12.36, 1.34], [11.69, 6.44, 3.96], [3.08, 0.3, 6.96], [0.97, 7.09, 5.02], [5.15, 13.32, 3.06], [0.8, 10.09, 3.05], [10.34, 8.23, 1.2], [9.83, 6.8, 4.73], [4.26, 3.07, 5.5], [11.39, 6.61, 7.99], [0.71, 0.89, 2.37], [12.84, 9.29, 12.3], [5.31, 3.95, 1.96], [9.67, 13.31, 4.91], [12.49, 8.32, 3.72], [2.07, 0.22, 5.19], [7.04, 1.4, 4.0], [6.89, 8.06, 5.3], [11.27, 12.46, 5.9], [4.77, 8.99, 10.74], [13.23, 1.02, 5.77], [11.51, 1.19, 6.8], [7.27, 6.94, 2.03], [6.13, 5.37, 7.37], [12.8, 13.2, 0.47], [10.38, 3.54, 9.51]], "Sb": [[6.82, 10.32, 8.41], [7.67, 13.77, 9.77], [2.59, 2.23, 3.77], [3.55, 11.26, 0.63], [12.12, 5.95, 10.24], [9.88, 9.13, 10.48], [8.77, 6.73, 0.08], [8.75, 8.52, 3.16]], "Te": [[5.9, 4.55, 14.1], [14.01, 4.84, 1.58], [6.41, 5.71, 10.98], [5.19, 0.09, 13.12], [4.57, 1.67, 10.96], [5.47, 11.98, 12.1], [14.08, 5.68, 6.54], [0.49, 11.17, 7.18], [0.08, 13.87, 13.26], [2.65, 6.77, 13.36], [9.75, 3.42, 13.33], [0.86, 5.12, 12.11], [13.3, 7.52, 13.94], [3.72, 5.88, 7.83], [2.67, 9.73, 7.86], [2.69, 11.68, 3.32], [13.14, 12.33, 10.67], [12.33, 1.91, 9.06], [6.28, 5.75, 5.01], [3.67, 7.82, 2.84], [2.25, 4.6, 1.7], [8.69, 2.91, 3.44], [13.49, 2.5, 0.02], [0.37, 13.48, 8.79], [4.91, 9.61, 4.49], [7.22, 2.64, 10.41], [3.17, 12.35, 10.61], [1.97, 2.86, 13.43], [10.73, 10.12, 6.37], [9.79, 4.68, 7.53], [1.39, 1.28, 11.22], [5.68, 13.1, 6.23], [9.76, 10.98, 13.93], [1.42, 10.83, 11.99], [3.07, 2.84, 7.53], [10.65, 0.48, 12.17], [13.48, 8.53, 10.06], [2.2, 0.21, 0.63], [10.72, 1.22, 2.34], [8.73, 13.49, 13.52], [5.1, 1.41, 2.2], [7.31, 2.34, 7.65], [2.18, 8.47, 10.5]]}}, "density": {"method": "The volume that VASP's r²SCAN+rVV10 gave after the learned potential's quench.", "known_error": "It was about 4% under the measured density in 32 chalcogenide glasses and films.", "g_per_cm3": 4.39}, "thermal_conductivity": {"method": "Calculated by the harmonic theory of Allen and Feldman, in r²SCAN+rVV10 without spin, by our plane-wave PAW DFT code. That relaxed the cell's atoms again at its volume, to 0.003 eV/Å, and found its force constants by perturbation theory, at 300 eV and Γ. They were interpolated to 4×4×4 wavevectors. The long-ranged forces of the Born charges are left out in this cell, where the filled and empty levels at that k-point, which may be a defect's, lie within 0.5 eV, and the levels there are smeared by 0.05 eV. A mode's diffusivity sums its couplings to the others by the heat flux, and we gave that sum's delta function a Gaussian's standard deviation of 0.37 meV, which is four spacings of the lower half of the modes. The modes have Bose–Einstein statistics, and the structure is frozen at every temperature. Anharmonicity, the long free paths of sound waves, any electrons' heat and a film's interfaces are left out.", "known_error": "It usually reads low, and it failed its check on changes. For about 35 chalcogenide glasses and films at room temperature, it gave a median of about 0.75 of the measured value, and 0.6 to 1.15 for eight in ten. Most bulk selenides read about 0.7, as did Ge₂Sb₂Te₅, the best-measured film, while one laboratory's films and two Te-rich glasses mostly read high. It followed the changes among bulk Ge–Ga–Se glasses, but among like tellurides it did worse than assuming none. Other temperatures are unchecked, and many such glasses soften or crystallise below 600 K.", "at_300_k_w_per_m_k": 0.14, "along_x_y_and_z_at_300_k_w_per_m_k": [0.146, 0.158, 0.116], "by_temperature_w_per_m_k": {"100 K": 0.128, "150 K": 0.135, "200 K": 0.138, "250 K": 0.139, "300 K": 0.14, "400 K": 0.141, "500 K": 0.141, "600 K": 0.141}}, "run_times": ["r²SCAN+rVV10 relaxation, perturbation theory and Allen–Feldman sums in our DFT code (101 atoms): 737 s on 16 vCPUs (AMD EPYC)."]}